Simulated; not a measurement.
{"formula": "YScSb2", "space_group": "R-3m", "property": "band gap", "method": {"name": "HSE06, without phonons or spin–orbit coupling, but for the values that name the coupling", "program": "dft", "known_error": "In our tests HSE06 closed several narrow gaps, of up to 0.3 eV, and an optical one of 0.75 eV. A zero can also be false where the real crystal has a lower symmetry."}, "values": {"band_gap_eV": 0.0, "band_gap_with_spin_orbit_eV": 0.0}, "structure": {"cell": {"a": 4.261, "c": 20.841}, "sites": [["Y", "3a", 0, 0, 0], ["Sc", "3b", 0, 0, 0.5], ["Sb", "6c", 0, 0, 0.245]], "relaxed_in": "r²SCAN+rVV10", "starting_structure": "a calculated one from the Alexandria database"}, "ground_state": {"method": "r²SCAN+rVV10", "program": "dft", "energy_above_hull_meV_per_atom": 9, "band_gap_eV": 0.0, "band_gap_with_spin_orbit_eV": 0.0, "magnetic_order": "none"}, "notes_on_the_results": {"notes": ["When HSE06 is made self-consistent with spin–orbit coupling, there is still no gap."]}, "run_times": {"this_property": ["HSE06 single point with band energies (4 atoms, 196 k-points, bands at 1 k-point): 14 s on 16 vCPUs (AMD EPYC).", "r²SCAN+SOC single point with band energies (4 atoms, 256 k-points, with a search for the band edges over many further k-points): 7 s on 16 vCPUs (AMD EPYC).", "HSE06+SOC single point with band energies (4 atoms, 196 k-points, bands at 1 k-point): 76 s on 16 vCPUs (AMD EPYC).", "r²SCAN single point, 2 runs (4 atoms): 5 s (108 k-points) and 16 s (2,048 k-points) on 4 vCPUs (AMD EPYC).", "r²SCAN single point with band energies (4 atoms, 500 k-points, bands at 213 k-points): 12 s on 4 vCPUs (AMD EPYC).", "Together these used 28 vCPU-minutes."]}}